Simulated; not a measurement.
{"formula": "Sc2Rh3Zn2", "space_group": "C2/m", "property": "orbital make-up of the electronic states", "method": {"name": "r²SCAN, with Löwdin's projections of the states", "program": "our DFT code", "known_error": "In our tests on 61 crystals, our DFT code and VASP agreed within 0.05 eV on a centre and 1 point on a share nine times in ten, but another choice of orbitals often changes a share by 10 to 60% of itself, and typically moves a centre by 0.1 eV, or by 0.3 for an early metal's d and 0.7 for a metal's p."}, "notes": ["Our DFT code projects the states on free atoms' orbitals, made orthogonal by Löwdin's method, and our own script averages over energy, so counts and shares are approximate.", "A shell's centre is the mean energy of the middle 80% of its filled states, over all its element's atoms, and its marks are the means around their 10% and 90% points. Its count includes its share of the bonds, so a formally empty shell has one too.", "In our tests against measurement (in arXiv:1505.05245 and arXiv:2007.11150), r²SCAN put the d states of Zn and Cd 1.6 to 3.2 eV too high.", "Energies are from the Fermi level, and states are counted down to −12 eV, or −17 for Sc 3d and Zn 3d. A shell may have gaps between its marks, so its centre is a mean and needn't be a level. Weight in a distant band can pull a mark far out, and the centre too.", "Densities of states are of both spins, and are converged to about 5%, except beside narrow peaks and in dips. Those at the Fermi level are averaged over about 0.1 eV, so beside a steep edge they take in its tail.", "The rest of the states lies in shells that aren't named, such as most elements' outer s, or in no orbital, as between the atoms. Most metals' empty p shells aren't projected on, so their neighbours' counts and shares take in part of that weight.", "The d shell of Sc is wide enough to take in part of the neighbours' states, so its weight in the filled states and at the Fermi level can be too high."], "values": {"filled_shells": {"Sc 3d": {"electrons_per_atom": 1.8, "centre_eV": -2.41, "lower_mark_eV": -4.5, "upper_mark_eV": -0.6}, "Rh 4d": {"electrons_per_atom": 8.6, "centre_eV": -2.38, "lower_mark_eV": -3.9, "upper_mark_eV": -1.0}, "Zn 3d": {"electrons_per_atom": 10.0, "centre_eV": -7.2, "lower_mark_eV": -7.6, "upper_mark_eV": -6.8}}, "states_at_the_fermi_level_per_eV_per_atom": 0.41, "mean_states_per_eV_per_atom_in_ranges_from_the_fermi_level": {"−1.5 to 0 eV": 0.72, "−0.3 to 0 eV": 0.48, "0 to 0.3 eV": 0.36, "0 to 1.5 eV": 0.39}, "shares_at_the_fermi_level_percent": {"Rh 4d": 36, "Sc 3d": 26, "Zn 3d": 1, "the rest": 37}, "states_at_the_fermi_level_per_eV_per_atom_of_its_element": {"Sc 3d": 0.38, "Rh 4d": 0.34, "Zn 3d": 0.011}}, "structure": {"cell": {"a": 7.693, "b": 4.431, "c": 7.321, "beta": 118.86}, "sites": [["Sc", "4i", 0.2584, 0, 0.8392], ["Rh", "2a", 0, 0, 0], ["Rh", "4i", 0.4632, 0, 0.2807], ["Zn", "4i", 0.1831, 0, 0.3984]], "relaxed_in": "r²SCAN", "starting_structure": "a calculated one from the Alexandria database"}, "ground_state": {"method": "r²SCAN", "program": "our DFT code", "energy_above_hull_meV_per_atom": 91, "magnetic_order": "none"}, "notes_on_the_results": {"notes": ["Within 1.5 eV of the Fermi level the density of states, per eV and atom and averaged over about 0.1 eV, is highest (1.39) at the lower end of that range. Within 1.5 eV of the Fermi level it is lowest (0.31) at +1.10 eV."]}, "run_times": {"this_property": ["Our DFT code, r²SCAN single point with density of states (7 atoms, 10×10×10 k-mesh, 18×18×18 k-mesh for the density of states): 46 s on 16 vCPUs (AMD EPYC)."]}}